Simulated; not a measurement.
{"formula": "Mg4IrZn2", "space_group": "R-3m", "property": "plasma frequency and Fermi velocity", "method": {"name": "r²SCAN", "program": "The DFT code and BoltzTraP2 26.3.1", "known_error": "In our tests on 28 metals, its plasma frequencies missed the measured ones by 13% in the median and were mostly too high, most of all in the magnets Fe and FeSn, at 1.7 and 2.6 times the measured."}, "notes": ["BoltzTraP2 interpolated the bands from 169 irreducible k-points. The sums over the Fermi surface are at 300 K, without spin–orbit coupling. The plasma frequency is Drude's, unscreened. All electrons are taken to have one mean free path λ, which isn't calculated. Correlations that make electrons heavier are left out."], "values": {"plasma_frequency_eV": 5.01, "rms_fermi_velocity_1e5_m_per_s": 8.52, "resistivity_times_mean_free_path_1e-16_ohm_m2": 17.1, "lowest_plasma_frequency_eV": 3.61, "highest_plasma_frequency_eV": 5.59, "resistivity_times_mean_free_path_along_best_axis_1e-16_ohm_m2": 13.8, "resistivity_times_mean_free_path_along_worst_axis_1e-16_ohm_m2": 32.9}, "structure": {"cell": {"a": 4.465, "c": 21.686}, "sites": [["Mg", "6c", 0, 0, 0.1263], ["Mg", "6c", 0, 0, 0.3754], ["Ir", "3a", 0, 0, 0], ["Zn", "6c", 0, 0, 0.2554]], "relaxed_in": "r²SCAN", "starting_structure": "a calculated one from the Alexandria database"}, "ground_state": {"method": "r²SCAN", "program": "dft", "energy_above_hull_meV_per_atom": 85, "magnetic_order": "none"}, "notes_on_the_results": {"notes": ["The plasma frequency is 5.59 eV in the ab plane and 3.61 along c, with a root mean square of 5.01. On their own k-mesh, these sums have 0.24 states per eV and atom at the Fermi level.", "The resistivity times λ is 13.8 × 10⁻¹⁶ Ω m² in the ab plane and 32.9 along c, with a harmonic mean of 17.1."]}, "run_times": {"this_property": ["r²SCAN single point with band energies, 2 runs (7 atoms, 392 k-points): 17 s (bands at 88 k-points) and 19 s (bands at 169 k-points) on 4 vCPUs (Intel Xeon).", "r²SCAN single point with band energies (7 atoms, 392 k-points, bands at 320 k-points): 9 s on 16 vCPUs (Intel Xeon).", "BoltzTraP2, band interpolation and Boltzmann transport, 2 runs (7 atoms, 4 bands): 10 s (88 irreducible k-points) and 11 s (169 irreducible k-points) on 4 vCPUs (Intel Xeon).", "Together these used 6.2 vCPU-minutes."]}}